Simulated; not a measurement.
{"formula": "Na2CeScCl8", "space_group": "P2/m", "property": "electric field gradients and quadrupole couplings", "method": {"name": "r²SCAN+U (U = 1 eV on Ce)", "program": "dft", "known_error": "In our tests on 74 crystals, none a known magnet or with a U, 83 quadrupole couplings lay typically 10% from the measured ones, but small ones can be far off, and in four salts with nearly degenerate d orbitals Fe's Mössbauer splittings were mostly 1.6 to 3 times too large."}, "notes": ["The gradients are for atoms at rest. Vzz is the tensor's principal value of largest size. A coupling is the size of eQVzz/h, for the isotope's tabulated quadrupole moment Q (Stone, IAEA, INDC(NDS)-0833, 2021). A site's number counts its element's sites in the structure's order.", "Spin–orbit coupling is left out, which can move the gradients at and beside Ce. In our tests it moved some heavy elements' by next to nothing, and Bi's in Bi₂Se₃ by over half.", "The gradients are those of the magnetic state, whose order, uneven filling of the orbitals or slight distortion can give a site a gradient or an asymmetry that the structure's symmetry forbids. Where it makes a site's atoms differ, the largest is given. An NQR line leaves out the hyperfine field of that order, which would split it.", "The remaining notes are on the crystal's structure and ground state.", "In our tests on UO₂, CeO₂ and CeF₃, the gap in r²SCAN+U was about 1 to 3 eV too narrow (against the measured gaps in Chen and Kaltsoyannis, J. Phys. Chem. C 126, 11426, 2022; Lukens et al., Chemical Science, 2023; and Itoh et al., Journal of Luminescence, 2009).", "r²SCAN+U can choose the wrong magnetic order, or give one to a crystal that really has none."], "caution": "Some of these results are doubtful; see the notes after them.", "values": {"sites": {"Na": {"Vzz_1e21_V_per_m2": 0.62, "asymmetry": 0.04, "isotope": "23Na", "quadrupole_coupling_size_MHz": 1.56, "highest_NQR_line_MHz": 0.778}, "Ce": {"Vzz_1e21_V_per_m2": null}, "Sc": {"Vzz_1e21_V_per_m2": -2.98, "asymmetry": 0.23, "isotope": "45Sc", "quadrupole_coupling_size_MHz": 15.8, "highest_NQR_line_MHz": 3.37}, "Cl1": {"Vzz_1e21_V_per_m2": 2.37, "asymmetry": 0.66, "Vzz_axis": "towards a neighbouring Ce", "isotope": "35Cl", "quadrupole_coupling_size_MHz": 4.68, "highest_NQR_line_MHz": 2.5}, "Cl2": {"Vzz_1e21_V_per_m2": 6.72, "asymmetry": 0.37, "Vzz_axis": "towards a neighbouring Sc", "isotope": "35Cl", "quadrupole_coupling_size_MHz": 13.3, "highest_NQR_line_MHz": 6.79}, "Cl3": {"Vzz_1e21_V_per_m2": -6.71, "asymmetry": 0.53, "Vzz_axis": "at 89° to its shortest bond (to Sc)", "isotope": "35Cl", "quadrupole_coupling_size_MHz": 13.3, "highest_NQR_line_MHz": 6.93}}}, "structure": {"cell": {"a": 6.229, "b": 8.147, "c": 6.479, "beta": 92.41}, "sites": [["Na", "2i", 0, 0.262, 0], ["Ce", "1g", 0.5, 0, 0.5], ["Sc", "1h", 0.5, 0.5, 0.5], ["Cl", "2m", 0.2281, 0, 0.1648], ["Cl", "2n", 0.2536, 0.5, 0.1947], ["Cl", "4o", 0.2806, 0.2732, 0.6567]], "relaxed_in": "r²SCAN+U (U = 1 eV on Ce)", "starting_structure": "a calculated one from the Alexandria database"}, "ground_state": {"method": "r²SCAN+U", "program": "dft", "energy_above_hull_meV_per_atom": 45, "magnetic_order": "ferromagnetic", "kind_of_order_is_decided_in_this_method": false}, "notes_on_the_results": {"notes": ["In 10²¹ V/m², Vzz comes out as +13.4 (asymmetry 0.80) at Ce. That isn't given as a value, since the f shell may be partly filled, and this calculation can't be relied on for which of its orbitals are filled.", "By Löwdin's projections, Cl1's p orbital along the axis of Vzz holds 1.80 electrons, and the two across it 1.89 each on average; Cl2's p orbital along the axis of Vzz holds 1.80 electrons, and the two across it 1.91 each on average; Cl3's p orbital along the axis of Vzz holds 1.90 electrons, and the two across it 1.80 each on average. These counts move charge from anions to cations, so they compare only between sites with like neighbours, and to about 0.03 electron. In our tests an imbalance of under 0.2 electron followed the gradient poorly.", "Where the asymmetry is near 1, Vzz's sign and axis say little.", "The remaining notes are on the crystal's structure and ground state.", "The magnetic order is undecided, since the lowest states are too close to rank with confidence.", "The electrons with a U may settle in several states, and this is the lowest that a search found in this cell."]}, "run_times": {"this_property": ["r²SCAN+U single point with electric field gradients (12 atoms, 128 k-points, spin-polarised): 30 s on 16 vCPUs (Intel Xeon).", "r²SCAN+U single point (12 atoms, 128 k-points, spin-polarised): 41 s on 16 vCPUs (Intel Xeon).", "Together these used 19 vCPU-minutes."]}}